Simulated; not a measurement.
{"formula": "MgAl6O10", "space_group": "Cm", "property": "relaxed structure and formation energy", "method": {"name": "r²SCAN", "program": "dft", "known_error": "On oxides and halides in our tests, it missed measured formation enthalpies by 0.07 eV per atom and volumes by 1% on average. Its competing phases and elements may have used any of our builds. Put on one zero, their energies agreed within 0.13 meV per atom in nine of ten, but about one magnetic run in fifty ended in another state."}, "notes": ["A learned potential took the relaxation's first steps, and DFT finished it. No distortion of lower symmetry was looked for, except any that an order of spins or orbitals brings, so the crystal may be unstable against one.", "The hull is built from a list of measured and predicted phases of these elements, in the same method. Most of those were relaxed by a learned potential and then loosely by DFT, which in a few left the potential's cell as it was.", "A label such as Mg1 counts that element's sites, in the structure's order.", "The formation energy is relative to hcp Mg, fcc Al and O₂ molecules.", "The relaxed crystal is itself among the listed phases, one from the Materials Project.", "The gap in r²SCAN is typically 20 to 30% too narrow, by our tests."], "caution": "Some of these results are doubtful; see the notes after them.", "values": {"formation_energy_eV_per_atom": -3.226, "energy_above_hull_meV_per_atom": 60, "cohesive_energy_eV_per_atom": 6.27, "band_gap_eV": 3.66, "density_g_per_cm3": 3.62, "volume_Å3_per_atom": 9.34, "magnetic_order": "none", "dimensions_of_bonding": 3, "is_polar": true, "nearest_neighbours_Å": {"Al–O": 1.73, "Mg–O": 1.87}, "neighbours": {"Mg1, Mg2, Mg3 and Mg4": "4 O at 1.87 to 2.01 Å [MgO₄ tetrahedron, angles 102 to 116°]", "Al1, Al3, Al5, Al14, Al15 and Al18": "6 O at 1.78 to 2.09 Å [AlO₆ octahedron, uneven bonds, angles 79 to 107°]", "Al2 and Al4": "4 O at 1.73 to 1.87 Å [AlO₄ tetrahedron, angles 105 to 113°]", "Al6, Al9, Al10, Al13, Al16, Al17 and Al19": "6 O at 1.85 to 1.97 Å [AlO₆ octahedron, angles 81 to 98°]", "Al7 and Al11": "4 O at 1.73 to 1.85 Å [AlO₄ tetrahedron, angles 104 to 116°]", "Al8 and Al12": "4 O at 1.75 to 1.87 Å [AlO₄ tetrahedron, angles 106 to 114°]", "O1, O5, O9, O13, O14, O16, O18, O20 and O28": "4 Al at 1.79 to 2.08 Å", "O2, O4, O8, O12, O17, O23, O24, O27 and O29": "3 Al at 1.85 to 1.99 Å and 1 Mg at 1.91 to 2.01 Å", "O3 and O19": "2 Al at 1.79 Å and 1 Mg at 1.87 to 1.88 Å", "O6, O10, O26 and O30": "3 Al at 1.73 to 1.92 Å", "O7": "1 Mg at 1.90 Å and 3 Al (2 at 1.91 and 1 at 1.92 Å)", "O11 and O15": "4 Al at 1.84 to 1.94 Å", "O21 and O25": "3 Al at 1.73 to 1.95 Å", "O22": "4 Al (1 at 1.85, 2 at 1.92 and 1 at 2.09 Å)"}, "shortest_distances_of_other_pairs_Å": {"Al–Al": 2.76, "Mg–Al": 3.16, "Mg–Mg": 3.43}, "lowest_mixture_of_other_formulas": [{"formula": "Al2O3", "space_group": "R-3c", "share_of_atoms": 0.588, "formation_energy_eV_per_atom": -3.308, "structure_is_from": "the Materials Project"}, {"formula": "MgAl2O4", "space_group": "Fd-3m", "share_of_atoms": 0.412, "formation_energy_eV_per_atom": -3.254, "structure_is_from": "the Materials Project"}], "energy_above_that_mixture_meV_per_atom": 60}, "structure": {"cell": {"a": 9.711, "b": 5.671, "c": 23.301, "beta": 98.27}, "sites": [["Mg", "2a", 0.0003, 0, 0.0002], ["Mg", "2a", 0.0597, 0, 0.1562], ["Mg", "2a", 0.203, 0, 0.6025], ["Mg", "2a", 0.4093, 0, 0.2078], ["Al", "2a", 0.1501, 0, 0.3896], ["Al", "2a", 0.2662, 0, 0.7605], ["Al", "2a", 0.3224, 0, 0.9799], ["Al", "2a", 0.4691, 0, 0.3631], ["Al", "2a", 0.5254, 0, 0.5814], ["Al", "2a", 0.5301, 0, 0.0809], ["Al", "2a", 0.6046, 0, 0.8087], ["Al", "2a", 0.6632, 0, 0.9556], ["Al", "2a", 0.7327, 0, 0.6826], ["Al", "2a", 0.7343, 0, 0.1817], ["Al", "2a", 0.8079, 0, 0.4099], ["Al", "2a", 0.8667, 0, 0.5574], ["Al", "2a", 0.9365, 0, 0.284], ["Al", "2a", 0.947, 0, 0.788], ["Al", "4b", 0.0868, 0.2491, 0.4841], ["Al", "4b", 0.1871, 0.2521, 0.2838], ["Al", "4b", 0.2828, 0.2477, 0.081], ["Al", "4b", 0.3831, 0.2507, 0.8822], ["Al", "4b", 0.4854, 0.2465, 0.6825], ["O", "2a", 0.0765, 0, 0.7309], ["O", "2a", 0.0914, 0, 0.2434], ["O", "2a", 0.1719, 0, 0.521], ["O", "2a", 0.1966, 0, 0.0357], ["O", "2a", 0.2807, 0, 0.3329], ["O", "2a", 0.2951, 0, 0.8356], ["O", "2a", 0.3792, 0, 0.1255], ["O", "2a", 0.4004, 0, 0.637], ["O", "2a", 0.4758, 0, 0.9313], ["O", "2a", 0.4988, 0, 0.4381], ["O", "2a", 0.583, 0, 0.7291], ["O", "2a", 0.6053, 0, 0.2374], ["O", "2a", 0.6795, 0, 0.5332], ["O", "2a", 0.6831, 0, 0.036], ["O", "2a", 0.7862, 0, 0.3298], ["O", "2a", 0.789, 0, 0.8292], ["O", "2a", 0.8642, 0, 0.1298], ["O", "2a", 0.8873, 0, 0.6384], ["O", "2a", 0.9682, 0, 0.9191], ["O", "2a", 0.9924, 0, 0.4308], ["O", "4b", 0.0169, 0.2523, 0.8275], ["O", "4b", 0.0402, 0.2364, 0.331], ["O", "4b", 0.1274, 0.278, 0.6377], ["O", "4b", 0.1418, 0.2795, 0.1301], ["O", "4b", 0.2202, 0.2525, 0.429], ["O", "4b", 0.2494, 0.2484, 0.9354], ["O", "4b", 0.3284, 0.2783, 0.2374], ["O", "4b", 0.3387, 0.2663, 0.7291], ["O", "4b", 0.4257, 0.2239, 0.0362], ["O", "4b", 0.4527, 0.2489, 0.5371]], "relaxed_in": "r²SCAN", "before_relaxation": {"source": "a calculated one from the Alexandria database", "space_group": "Cm", "cell": {"a": 9.808, "b": 5.73, "c": 23.547, "beta": 98.29}, "sites": [["Mg", "2a", 0, 0, 0], ["Mg", "2a", 0.0598, 0, 0.1562], ["Mg", "2a", 0.2026, 0, 0.6024], ["Mg", "2a", 0.4091, 0, 0.2078], ["Al", "2a", 0.1503, 0, 0.3896], ["Al", "2a", 0.267, 0, 0.7606], ["Al", "2a", 0.3224, 0, 0.98], ["Al", "2a", 0.4697, 0, 0.3633], ["Al", "2a", 0.5253, 0, 0.5815], ["Al", "2a", 0.5301, 0, 0.0808], ["Al", "2a", 0.6041, 0, 0.8084], ["Al", "2a", 0.6639, 0, 0.9556], ["Al", "2a", 0.7326, 0, 0.6826], ["Al", "2a", 0.7342, 0, 0.1816], ["Al", "2a", 0.8073, 0, 0.4096], ["Al", "2a", 0.8672, 0, 0.5575], ["Al", "2a", 0.9364, 0, 0.284], ["Al", "2a", 0.9474, 0, 0.788], ["Al", "4b", 0.0866, 0.2491, 0.484], ["Al", "4b", 0.1871, 0.2523, 0.2837], ["Al", "4b", 0.2829, 0.2476, 0.081], ["Al", "4b", 0.3831, 0.2507, 0.8821], ["Al", "4b", 0.4855, 0.2463, 0.6825], ["O", "2a", 0.077, 0, 0.7309], ["O", "2a", 0.0915, 0, 0.2435], ["O", "2a", 0.1715, 0, 0.5208], ["O", "2a", 0.1965, 0, 0.0357], ["O", "2a", 0.281, 0, 0.333], ["O", "2a", 0.2953, 0, 0.8357], ["O", "2a", 0.3791, 0, 0.1255], ["O", "2a", 0.4002, 0, 0.6369], ["O", "2a", 0.4763, 0, 0.9312], ["O", "2a", 0.4987, 0, 0.4383], ["O", "2a", 0.583, 0, 0.729], ["O", "2a", 0.6053, 0, 0.2373], ["O", "2a", 0.6799, 0, 0.5332], ["O", "2a", 0.6831, 0, 0.0359], ["O", "2a", 0.7861, 0, 0.3298], ["O", "2a", 0.7886, 0, 0.829], ["O", "2a", 0.8641, 0, 0.1298], ["O", "2a", 0.8874, 0, 0.6384], ["O", "2a", 0.968, 0, 0.9187], ["O", "2a", 0.9918, 0, 0.4306], ["O", "4b", 0.0168, 0.2525, 0.8273], ["O", "4b", 0.0401, 0.2366, 0.3308], ["O", "4b", 0.1274, 0.2782, 0.6377], ["O", "4b", 0.1419, 0.2796, 0.13], ["O", "4b", 0.2198, 0.2528, 0.4288], ["O", "4b", 0.2498, 0.2482, 0.9355], ["O", "4b", 0.3283, 0.2785, 0.2373], ["O", "4b", 0.3388, 0.2663, 0.7289], ["O", "4b", 0.4257, 0.2239, 0.0363], ["O", "4b", 0.4529, 0.2486, 0.5372]]}}, "notes_on_the_results": {"notes": ["Through their 4 O, Mg1 and Mg3 each share corners with 11 Al. Through their 4 O, Mg2 and Mg4 each share corners with 12 Al. Through its 4 to 6 O, each Al shares edges with 0 to 6 Al, and corners with 0 to 6 Mg and 0 to 11 Al (Al–O–Al 116 to 135°).", "Another structure of this formula, one from the Materials Project in space group Cm too but with its atoms arranged differently, lies 22 meV per atom below the crystal. That structure has a formation energy of −3.248 eV per atom and 9.3 Å³ per atom, and is listed with 68 atoms in its primitive cell. On its own mesh of k-points, that structure's gap is 4.5 eV in r²SCAN.", "No moments survive from a start with parallel spins.", "Whether the band gap is direct is left open, since the calculated cell is nearly 5 copies of a smaller one, whose bands it folds together."]}, "run_times": {"relaxation_and_ground_state": ["The learned potential PET-MAD, first guess at the structure, which DFT may not use (68 atoms): 34 s on 4 vCPUs (AMD EPYC).", "r²SCAN single point, 2 runs (68 atoms): 19 s (16 k-points, spin-polarised) and 27 s (64 k-points) on 16 vCPUs (AMD EPYC).", "r²SCAN relaxation (68 atoms, 16 k-points, 5 steps): 18 s on 16 vCPUs (AMD EPYC).", "r²SCAN single point with band energies, 3 runs (68 atoms, 16 k-points): from 24 s (bands at 14 k-points) to 41 s (bands at 47 k-points) on 16 vCPUs (AMD EPYC), summing to 98 s.", "Together these used 45 vCPU-minutes."]}}